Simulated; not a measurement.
{"formula": "Hf5Ga2Bi", "space_group": "I4/mcm", "property": "plasma frequency and Fermi velocity", "method": {"name": "r²SCAN", "program": "The DFT code and BoltzTraP2 26.3.1", "known_error": "In our tests on 28 metals, its plasma frequencies missed the measured ones by 13% in the median and were mostly too high, most of all in the magnets Fe and FeSn, at 1.7 and 2.6 times the measured."}, "notes": ["BoltzTraP2 interpolated the bands from 180 irreducible k-points. The sums over the Fermi surface are at 300 K, without spin–orbit coupling. The plasma frequency is Drude's, unscreened. All electrons are taken to have one mean free path λ, which isn't calculated. Correlations that make electrons heavier are left out."], "structure": {"cell": {"a": 7.218, "c": 12.525}, "sites": [["Hf", "4c", 0, 0, 0], ["Hf", "16l", 0.1556, 0.6556, 0.1477], ["Ga", "8h", 0.3605, 0.8605, 0], ["Bi", "4a", 0, 0, 0.25]], "relaxed_in": "r²SCAN", "starting_structure": "a calculated one from the Alexandria database"}, "values": {"plasma_frequency_eV": 2.83, "rms_fermi_velocity_1e5_m_per_s": 2.78, "resistivity_times_mean_free_path_1e-16_ohm_m2": 18.2, "lowest_plasma_frequency_eV": 2.4, "highest_plasma_frequency_eV": 3.03, "resistivity_times_mean_free_path_along_best_axis_1e-16_ohm_m2": 16.4, "resistivity_times_mean_free_path_along_worst_axis_1e-16_ohm_m2": 23.3}, "ground_state": {"method": "r²SCAN", "program": "dft", "energy_above_hull_meV_per_atom": 39, "magnetic_order": "none"}, "notes_on_the_results": {"notes": ["The plasma frequency is 3.03 eV in the ab plane and 2.40 along c, with a root mean square of 2.83. On their own k-mesh, these sums have 0.81 states per eV and atom at the Fermi level.", "The resistivity times λ is 16.4 × 10⁻¹⁶ Ω m² in the ab plane and 23.3 along c, with a harmonic mean of 18.2."]}, "run_times": {"this_property": ["r²SCAN single point with band energies, 5 runs (16 atoms, 128 k-points): from 13 s (bands at 30 k-points) to 1.7 min (bands at 320 k-points) on 16 vCPUs (Intel Xeon), summing to 4.2 min.", "BoltzTraP2, band interpolation and Boltzmann transport, 3 runs (16 atoms): from 4 s (11 bands, 30 irreducible k-points) to 4 s (12 bands, 180 irreducible k-points) on 4 vCPUs (Intel Xeon), summing to 12 s.", "Together these used 67 vCPU-minutes."]}}